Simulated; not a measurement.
{"formula": "Cs2ZnGe3Se8", "space_group": "P2_12_12_1", "property": "relaxed structure and ground state", "method": {"name": "PBEsol", "program": "VASP 6.6.1", "in_general": "The crystal is relaxed with density functional theory in VASP, a plane-wave PAW code, using PBEsol, a GGA functional, with spin. DFT starts from a learned potential's guess (PET-MAD or PET-OMat) where that lies near the starting structure, and from the starting structure too where the guess goes far. A few collinear magnetic orders are tried wherever a moment survives, and the relaxation keeps the starting symmetry unless such an order lowers it. All this is at 0 K, for perfectly ordered crystals, without zero-point energy, spin–orbit coupling, a Hubbard U or long-range dispersion forces. VASP gives the energies, forces and stresses, and our own optimiser moves the atoms and the cell, with the stress corrected for the finite cutoff."}, "values": {"volume_Å3_per_atom": 29.84, "density_g_per_cm3": 4.69, "formation_energy_eV_per_atom": -0.629, "band_gap_eV": 1.28, "least_direct_gap_eV": 1.28, "magnetic_order": "none"}, "structure": {"cell": {"a": 7.54, "b": 12.567, "c": 17.635}, "sites": [["Cs", "4a", 0.2471, 0.1927, 0.3482], ["Cs", "4a", 0.2466, 0.1221, 0.9472], ["Zn", "4a", 0.0116, 0.9979, 0.6513], ["Ge", "4a", 0.0089, 0.5212, 0.348], ["Ge", "4a", 0.2355, 0.5521, 0.6799], ["Ge", "4a", 0.2358, 0.5594, 0.0182], ["Se", "4a", 0.0056, 0.8975, 0.0463], ["Se", "4a", 0.0093, 0.9031, 0.2604], ["Se", "4a", 0.0202, 0.1152, 0.7631], ["Se", "4a", 0.0252, 0.115, 0.5392], ["Se", "4a", 0.2365, 0.3675, 0.6434], ["Se", "4a", 0.2417, 0.1308, 0.1503], ["Se", "4a", 0.237, 0.3737, 0.8439], ["Se", "4a", 0.2392, 0.3744, 0.054]], "relaxed_in": "PBEsol", "starting_structure": "a measured one from the Crystallography Open Database", "before_relaxation": {"space_group": "P2_12_12_1", "cell": {"a": 7.576, "b": 12.619, "c": 17.654}, "sites": [["Cs", "4a", 0.2452, 0.1851, 0.3484], ["Cs", "4a", 0.2486, 0.1255, 0.9464], ["Zn", "4a", 0.0125, 0.9973, 0.6516], ["Ge", "4a", 0.0114, 0.5195, 0.3476], ["Ge", "4a", 0.2362, 0.549, 0.679], ["Ge", "4a", 0.2377, 0.5607, 0.0168], ["Se", "4a", 0.003, 0.8973, 0.0482], ["Se", "4a", 0.0045, 0.9037, 0.2612], ["Se", "4a", 0.0162, 0.1115, 0.7648], ["Se", "4a", 0.0212, 0.1159, 0.5392], ["Se", "4a", 0.2362, 0.367, 0.6411], ["Se", "4a", 0.2372, 0.1281, 0.1502], ["Se", "4a", 0.2383, 0.3751, 0.8447], ["Se", "4a", 0.241, 0.379, 0.0536]]}}, "measured": ["Measured at an unlisted temperature: a = 7.576 Å, b = 12.619 Å and c = 17.654 Å (Morris et al., Chemistry of Materials, 2013; COD 4001807). The relaxed volume is 1.0% smaller. In the measured cell, the relaxed fractional coordinates put every atom within 0.10 Å of its measured place."], "notes_on_the_results": {"notes": ["Relaxed Cs₂ZnGe₃Se₈: space group P2_12_12_1, 56 atoms in the primitive cell, 29.84 Å³ per atom, 4.69 g/cm³", "Neighbours: Cs1 has 11 Se at 3.57 to 4.51 Å, 1 Cs at 4.32 Å, 4 Ge at 4.33 to 4.51 Å and 1 Zn at 4.37 Å [2 more Se at 5.08 to 5.19 Å]. Cs2 has 9 Se at 3.59 to 3.83 Å. Zn has 4 Se (1 at 2.44, 1 at 2.46 and 2 at 2.47 Å) [ZnSe₄ tetrahedron, angles 99 to 116°]. Ge1, Ge2 and Ge3 have 4 Se at 2.31 to 2.43 Å [GeSe₄ tetrahedron, angles 97 to 117°]. Se1 and Se8 have 2 Ge at 2.39 to 2.43 Å (83 to 100° apart) and 3 Cs at 3.69 to 4.12 Å. Se2 has 2 Ge at 2.38 and 2.42 Å (99° apart) and 3 Cs (2 at 3.79 and 1 at 4.34 Å). Se3 has 1 Ge at 2.31 Å, 1 Zn at 2.46 Å (Ge–Se–Zn 97°) and 3 Cs (1 at 3.67, 1 at 3.73 and 1 at 4.51 Å). Se4 has 1 Ge at 2.32 Å, 1 Zn at 2.47 Å (Ge–Se–Zn 98°) and 3 Cs (1 at 3.77, 1 at 3.80 and 1 at 3.89 Å). Se5 has 2 Ge at 2.40 and 2.41 Å (83° apart) and 2 Cs at 3.77 and 3.93 Å. Se6 has 1 Ge at 2.34 Å, 1 Zn at 2.47 Å (Ge–Se–Zn 103°) and 2 Cs at 3.57 and 3.59 Å. Se7 has 1 Ge at 2.33 Å, 1 Zn at 2.44 Å (Ge–Se–Zn 106°) and 1 Cs at 3.65 Å. The shortest Ge–Ge distance is 3.19 Å and Zn–Ge 3.58 Å.", "Formation energy: −0.629 eV per atom, from bcc Cs (space group Im-3m), hcp Zn (space group P6_3/mmc), Ge (space group Fd-3m) and trigonal Se (space group P3_121).", "Magnetism: no moments survive from a start with parallel spins.", "Band gap (PBEsol): 1.28 eV, direct, at Γ."]}, "run_times": {"this_calculation": ["The learned potential PET-MAD, first guess at the structure, which DFT may not use (56 atoms): 11 s on 4 vCPUs (Intel Xeon).", "VASP, PBEsol single point, 2 runs (56 atoms): 8.4 min (4 k-points, spin-polarised, light settings) and 17 min (16 k-points) on 32 vCPUs (AMD EPYC).", "The learned potential PET-OMat, finite-difference Hessian to precondition DFT's relaxation (56 atoms): 24 s on 4 vCPUs (AMD EPYC).", "VASP, PBEsol relaxation (56 atoms, 4 k-points, 4 steps): 21 min on 32 vCPUs (AMD EPYC).", "VASP, PBEsol single point with band energies (56 atoms, 8 k-points, bands at 44 k-points): 52 min on 32 vCPUs (AMD EPYC).", "Together these used 52 vCPU-hours."]}}